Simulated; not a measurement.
{"conductor": "CoSi2 (fluorite)", "boundary": "Σ9 (221)[1-10] symmetric tilt boundary", "disorientation_deg": 38.9, "guest": "Ti in place of Si", "series": ["The resistance that guests add to the Σ9 (221)[1-10] symmetric tilt boundary of CoSi2 (fluorite)", "The resistance that Ti adds to conductors' grain boundaries"], "method": "Landauer transmission at zero bias between two semi-infinite perfect crystals, from plane-wave PAW DFT in our DFT code, in r²SCAN, PBEsol and LAK (the meta-GGA of Lebeda, Aschebrock and Kümmel), all on one structure. The junction's potential comes from a slab of 166 atoms, with about 15 Å or more of each crystal, k-points that span 38 Å or more, a Gaussian smearing of 0.1 eV and no search for lower electronic states. Each crystal's potential comes from a bulk run of its own. The plane waves fade out smoothly around 510 eV in r²SCAN, 390 eV in PBEsol and 570 eV in LAK. The conductance per area, G, is averaged over the electrons' energies at 300 K, with the atoms at rest, and is summed over 513 inequivalent k-points in r²SCAN, which the program refined. With G₁ and G₂ the perfect crystals' ballistic conductances, the specific resistance is 1/G − (1/G₁ + 1/G₂)/2, a formula that takes the arriving electrons' directions to be randomised. 1 fΩ m² is 10⁻¹⁵ Ω m². Those sizes and methods are of the cell with 2.36 guests per nm². The clean boundary has the same cutoffs, in its own repeat.", "structure_found_by": "The clean boundary is flat, ordered and at 0 K. 718 trials on interatomic potentials, ranked by the learned potential PET-MAD, proposed its forms, at the crystal's own composition. r²SCAN relaxed the best in a periodic bicrystal, whose boundaries are about 12 Å apart, and this is the lowest that ended soundly, or the simplest that ties with it. It was then set between two perfect crystals at r²SCAN's lattice, which were held at the offset of that bicrystal's grains, and r²SCAN relaxed the 19 Å between them again, in a slab with about 7 Å or more of each. At 0.79 guests per nm², a learned potential proposed the guest's sites, r²SCAN relaxed 6 of them, and the lowest sound one was taken. Each denser cell starts from that site in a smaller repeat, with no new search, so it needn't be the lowest form at its coverage, and whether it would form wasn't calculated. Every cell was relaxed as a bicrystal with guests at one of its two boundaries, whose grains could part and slide, and then between perfect crystals as the clean one was. The guests are an ordered array, and not a random one. The dilute guest had no moment over 0.1 μB, so no cell has spin.", "tests": "On 15 ordered grain boundaries in 11 conductors, 25 Å of each crystal in the slab changed the resistance by at most 0.5%. Relaxing a region about 10 Å thicker around each of those boundaries changed its resistance by at most 2%. As a second code, SIESTA with TBtrans repeated 200 of our smaller ordered boundaries in PBEsol, on the same structures and by the same formula. Of those, 95 had a guest, and 183 were drawn at random. It gave no result on 2 more. Our DFT code's whole resistance differed from SIESTA's by a median 1.3%, and by at most 20%. In seven null tests, in which the guest was the host's own atom in a shaken supercell, the resistance came within 1.5% of the clean boundary's, and our margin for a real change is twice that. Without the refined run, what the guests add in the main method moved by a median 0.2% of the clean boundary's resistance, and by at most 3%, in 51 cells of 19 cases. A null test at copper's coherent twin was then 3.6% off, so without that run the margin is 7% at a boundary that reflects under a tenth.", "lab_check": "We found no usable measurement of what a known amount of an impurity adds to a boundary's resistance. On elemental metals' clean boundaries this method missed its lab check, as in earlier studies, since real polycrystals resisted up to several times as much.", "the_dilute_site": {"about": "In r²SCAN, PBEsol and RPBE, on r²SCAN's structures, scaled to each method's lattice, at a fixed length and at 0 K. A negative energy favours the boundary over the guest's lowest such site in the bulk. In 20 tests, twice the area moved such an energy by about 0.04 eV on average (3 to 6% of the mean size), and by 0.2 eV at most. The lab check above isn't of these energies.", "sort": "in place of Si", "distance_from_the_boundary's_plane_A": 0.88, "segregation_energy_eV": {"r²SCAN": -1.27, "PBEsol": -1.39, "RPBE": -1.22}}, "by_coverage": [{"guests_per_nm2": 0.79, "guests'_spacing_along_their_rows_and_between_those_A": [11.3, 11.2], "doubts": ["Some of these results are doubtful; see the notes after them."], "results": {"r²SCAN": {"specific_resistance_fOhm_m2": 2.6, "conductance_per_fOhm_m2": 0.2611, "perfect_crystal's_ballistic_conductance_per_fOhm_m2": 0.812, "percent_of_channels_reflected": 67.9, "program's_estimate_of_the_k_sum's_error_in_the_conductance_percent": 0.6}, "PBEsol": {"specific_resistance_fOhm_m2": 2.46, "conductance_per_fOhm_m2": 0.2716, "perfect_crystal's_ballistic_conductance_per_fOhm_m2": 0.82, "percent_of_channels_reflected": 66.9, "program's_estimate_of_the_k_sum's_error_in_the_conductance_percent": 0.8}, "LAK": {"specific_resistance_fOhm_m2": 2.69, "conductance_per_fOhm_m2": 0.2545, "perfect_crystal's_ballistic_conductance_per_fOhm_m2": 0.806, "percent_of_channels_reflected": 68.4, "program's_estimate_of_the_k_sum's_error_in_the_conductance_percent": 0.6}}, "clean_boundary's_specific_resistance_fOhm_m2": {"r²SCAN": 1.98, "PBEsol": 1.9, "LAK": 2.05}, "added_resistance_fOhm_m2": {"r²SCAN": 0.62, "PBEsol": 0.57, "LAK": 0.63}, "added_as_percent_of_the_clean": {"r²SCAN": 31, "PBEsol": 30, "LAK": 31}, "agreement": "All 3 methods with a value have it raise the resistance, by 30% to 31%.", "in_r²SCAN": {"guest's_neighbours_within_1.25_times_its_shortest_bonds_A": {"Si": [2.47, 2.48, 2.55, 2.56, 2.57, 2.59, 2.78, 2.8, 2.95], "Co": [2.61, 2.78, 2.81, 2.85, 2.87, 2.88, 2.89]}, "widening_over_the_clean_boundary_A": -0.04, "grains'_slide_from_the_start_A": 0.14, "largest_change_in_a_distance_under_3.5_A_from_the_start_A": 0.07, "guest's_Bader_charge_e": 1.34}, "notes_on_the_results": {"doubts": ["In r²SCAN and PBEsol and LAK this cell or the clean one lacks the second, refined self-consistent run, so their difference is less sure."]}}, {"guests_per_nm2": 2.36, "guests'_spacing_along_their_rows_and_between_those_A": [3.8, 11.3], "doubts": ["Some of these results are doubtful; see the notes after them."], "results": {"r²SCAN": {"specific_resistance_fOhm_m2": 2.6, "conductance_per_fOhm_m2": 0.2612, "perfect_crystal's_ballistic_conductance_per_fOhm_m2": 0.812, "percent_of_channels_reflected": 67.8, "program's_estimate_of_the_k_sum's_error_in_the_conductance_percent": 0.8}, "PBEsol": {"specific_resistance_fOhm_m2": 2.48, "conductance_per_fOhm_m2": 0.2703, "perfect_crystal's_ballistic_conductance_per_fOhm_m2": 0.82, "percent_of_channels_reflected": 67.0, "program's_estimate_of_the_k_sum's_error_in_the_conductance_percent": 0.8}, "LAK": {"specific_resistance_fOhm_m2": 2.67, "conductance_per_fOhm_m2": 0.2555, "perfect_crystal's_ballistic_conductance_per_fOhm_m2": 0.807, "percent_of_channels_reflected": 68.3, "program's_estimate_of_the_k_sum's_error_in_the_conductance_percent": 0.7}}, "clean_boundary's_specific_resistance_fOhm_m2": {"r²SCAN": 1.98, "PBEsol": 1.9, "LAK": 2.05}, "added_resistance_fOhm_m2": {"r²SCAN": 0.62, "PBEsol": 0.58, "LAK": 0.62}, "added_as_percent_of_the_clean": {"r²SCAN": 31, "PBEsol": 31, "LAK": 30}, "agreement": "All 3 methods with a value have it raise the resistance, by 30% to 31%.", "in_r²SCAN": {"guest's_neighbours_within_1.25_times_its_shortest_bonds_A": {"Co": [2.48, 2.83, 2.83, 2.92, 2.92, 2.92, 2.94], "Si": [2.55, 2.55, 2.57, 2.57, 2.59, 2.64, 2.83, 2.93]}, "widening_over_the_clean_boundary_A": -0.1, "grains'_slide_from_the_start_A": 0.09, "largest_change_in_a_distance_under_3.5_A_from_the_start_A": 1.01, "guest's_Bader_charge_e": 1.36}, "notes_on_the_results": {"doubts": ["From its start at the searched site the grains slid by 0.1 Å, and neighbours' distances changed by up to 1.0 Å. So the boundary has changed its form, and the added resistance includes that.", "In r²SCAN and PBEsol and LAK this cell or the clean one lacks the second, refined self-consistent run, so their difference is less sure."]}}], "the_boundary": {"about": "In r²SCAN, for the clean boundary in the periodic bicrystal. A bond joins unlike atoms within 2.88 Å. An atom is disturbed if its neighbours lie, as a root mean square, over a tenth of the shortest bond from their places in either grain.", "lattice_constants_A": [5.316, 5.316, 5.316], "energy_J_m2": 0.974, "excess_volume_A3_per_A2": 0.09, "repeat's_area_A2": 42.4, "the_boundary's_plane_is": "a glide plane", "disturbed_atoms_per_nm2": 51.9, "net_bonds_missing_per_nm2": 9.4, "shortest_distances_A": {"bicrystal": {"Co–Co": 2.78, "Co–Si": 2.17, "Si–Si": 2.36}, "bulk": {"Co–Co": 3.76, "Co–Si": 2.3, "Si–Si": 2.66}}}, "structure_at_2.36_guests_per_nm2": {"guest's_place_among_the_atoms_between_counted_from_0": 28, "repeat_in_the_plane_A": [[3.7587, 0.0, 0.0], [0.0, 11.276, 0.0]], "lower_crystal": {"fills_the_heights_below_A": 2.927, "vectors_A": [[-3.7587, 0.0, 0.0], [0.0, -11.276, 0.0], [1.8793, 3.1322, 0.8859]], "atoms_A": [["Co", 2.853, 6.265, 4.035], ["Si", 2.853, 5.639, 6.249], ["Si", 2.853, 4.386, 10.679]]}, "atoms_between_A": [["Co", 0.973, 3.134, 3.148], ["Si", 2.853, 1.884, 3.595], ["Si", 0.973, 7.52, 3.596], ["Co", 2.853, 6.264, 4.028], ["Si", 0.973, 5.015, 4.485], ["Si", 2.853, 10.671, 4.489], ["Co", 0.973, 9.409, 4.912], ["Si", 2.853, 8.146, 5.355], ["Si", 0.973, 2.524, 5.368], ["Co", 2.853, 1.288, 5.827], ["Si", 0.973, 0.016, 6.231], ["Si", 2.853, 5.636, 6.231], ["Co", 0.973, 4.391, 6.711], ["Si", 0.973, 8.759, 7.114], ["Si", 2.853, 3.136, 7.214], ["Co", 2.853, 7.498, 7.568], ["Si", 2.853, 0.67, 8.036], ["Si", 0.973, 6.241, 8.073], ["Co", 0.973, 10.654, 8.424], ["Si", 2.853, 9.388, 8.869], ["Si", 0.973, 3.791, 8.901], ["Co", 2.853, 2.527, 9.473], ["Si", 2.853, 6.853, 9.723], ["Si", 0.973, 1.226, 9.74], ["Co", 0.973, 5.616, 10.357], ["Si", 0.973, 9.965, 10.593], ["Co", 2.853, 8.717, 11.101], ["Si", 0.973, 7.618, 11.394], ["Ti", 0.973, 3.424, 11.516], ["Si", 2.853, 1.71, 11.628], ["Co", 0.973, 0.53, 11.886], ["Si", 2.853, 5.108, 12.024], ["Si", 2.852, 10.595, 12.234], ["Co", 0.973, 6.021, 12.898], ["Si", 2.853, 7.411, 13.232], ["Si", 0.974, 1.891, 13.608], ["Co", 2.853, 3.155, 13.61], ["Si", 0.974, 4.305, 14.308], ["Si", 2.853, 9.943, 14.459], ["Co", 0.974, 11.211, 14.637], ["Si", 0.974, 6.76, 15.062], ["Si", 2.853, 1.218, 15.162], ["Co", 2.853, 8.01, 15.473], ["Si", 2.853, 3.682, 15.975], ["Si", 0.974, 9.279, 16.0], ["Co", 0.974, 4.906, 16.469], ["Si", 0.974, 0.527, 16.889], ["Si", 2.853, 6.175, 16.888], ["Co", 2.853, 1.803, 17.312], ["Si", 2.853, 8.657, 17.739], ["Si", 0.974, 3.039, 17.801], ["Co", 0.974, 9.921, 18.19], ["Si", 2.853, 11.185, 18.653], ["Si", 0.974, 5.555, 18.662], ["Co", 2.853, 6.81, 19.099], ["Si", 0.974, 8.057, 19.541], ["Si", 2.853, 2.415, 19.54], ["Co", 0.974, 3.676, 19.999], ["Si", 2.853, 4.928, 20.424], ["Si", 0.974, 10.554, 20.417], ["Co", 2.854, 0.534, 20.866], ["Si", 0.974, 1.786, 21.306], ["Si", 2.854, 7.429, 21.317], ["Co", 0.974, 8.68, 21.758]], "upper_crystal": {"fills_the_heights_above_A": 21.979, "vectors_A": [[3.7587, 0.0, 0.0], [0.0, 11.276, 0.0], [-1.8793, -3.1322, 0.8859]], "atoms_A": [["Co", 0.974, 4.921, 16.442], ["Si", 0.974, 5.548, 18.657], ["Si", 0.974, 6.801, 23.086]]}}, "run_times": ["r²SCAN relaxation between two leads, in our DFT code (112 atoms): 14 s on one H200.", "r²SCAN relaxation of a bicrystal and its third vector, in our DFT code, 4 runs (84 to 252 atoms): 21 to 287 s each on 32 vCPUs (AMD EPYC, AMD EPYC 9755, Intel Xeon).", "r²SCAN relaxation between two leads, in our DFT code, 2 runs (112 to 336 atoms): 82 to 794 s each on 32 vCPUs (AMD EPYC).", "r²SCAN transmission in our DFT code (498 atoms): 646 s on one H100.", "PBEsol transmission in our DFT code (498 atoms): 684 s on one H100.", "LAK transmission in our DFT code (498 atoms): 2,378 s on one H100.", "r²SCAN transmission in our DFT code, 2 runs (166 atoms): 601 to 1,866 s each on 32 vCPUs (AMD EPYC, Intel Xeon).", "PBEsol transmission in our DFT code, 2 runs (166 atoms): 868 to 1,688 s each on 32 vCPUs (AMD EPYC 9755, Intel Xeon).", "LAK transmission in our DFT code, 2 runs (166 atoms): 1,229 to 1,480 s each on 32 vCPUs (AMD EPYC, AMD EPYC 9755)."]}